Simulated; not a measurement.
{"formula": "Sr2Ag4BiSb3", "space_group": "P-4m2", "property": "optical response and colour of a metal", "method": {"name": "r²SCAN+rVV10", "program": "dft", "known_error": "In our tests on 21 metals, its reflectance near 633 nm missed the measured one by 4 percentage points in the median, but by 19 to 28 in copper, TiN and AuAl₂, and in an earlier test by 38 in VN."}, "notes": ["The spectrum is that of independent particles, without local fields or spin–orbit coupling. The free electrons' damping isn't calculated, but taken as 0.1 eV. The transitions between bands are smeared by 0.1 eV, and their lifetimes, which would smooth peaks and dips, are left out.", "r²SCAN+rVV10 puts the filled d bands of Ag too high, so any transitions from them begin too low, in a true metal by some tenths of an eV.", "The lowest plasmon is taken as the first energy at which ε₁ rises through zero with an ε₂ under 2, or under 5 if that zero is sharp. The strongest peak of energy loss can lie far higher. Over 8 eV ε₁ often grazes zero, so the plasmon can be many eV wide, and another zero could have counted. Its energy hasn't been tested against measurement."], "structure": {"cell": {"a": 4.669, "c": 12.035}, "sites": [["Sr", "2g", 0, 0.5, 0.2319], ["Ag", "1a", 0, 0, 0], ["Ag", "1b", 0.5, 0.5, 0], ["Ag", "2g", 0, 0.5, 0.6443], ["Bi", "1c", 0.5, 0.5, 0.5], ["Sb", "1d", 0, 0, 0.5], ["Sb", "2g", 0, 0.5, 0.8655]], "relaxed_in": "r²SCAN+rVV10", "starting_structure": "a calculated one from the Alexandria database"}, "values": {"unscreened_plasma_energy_of_free_electrons_eV": 4.31, "least_unscreened_plasma_energy_over_polarisations_eV": 1.28, "polarisation_of_plasmon_and_onset": "across c", "lowest_plasmon_eV": 11.71, "interband_onset_eV": null, "reflectance_percent": {"450 nm": 45, "550 nm": 38, "633 nm": 36, "650 nm": 34}, "permittivity_at_633_nm": {"ε1": 12, "ε2": 10}, "dip_in_reflectance": {"wavelength_nm": 680, "reflectance_percent": 33}, "interband_ε2": {"0.5 eV": 31, "0.75 eV": 17, "1 eV": 8.5, "1.25 eV": 6.1, "1.5 eV": 4.9, "2 eV": 12, "3 eV": 16, "5 eV": 6.0}, "colour_CIELAB": {"L*": 68, "a*": 0, "b*": -7, "C*": 7}, "sunlight_absorbed_by_an_opaque_piece_percent": 49, "daylight_through_a_10_nm_film_percent": 38, "width_of_hyperbolic_range_eV": 0.78, "absorption_of_a_small_sphere_in_water_um2_per_um3": {"400 to 700 nm": 12, "700 to 1350 nm": 11}, "mean_interband_ε2_from_800_to_2500_nm": 12}, "ground_state": {"method": "r²SCAN+rVV10", "program": "dft", "energy_above_hull_meV_per_atom": 47, "magnetic_order": "none"}, "notes_on_the_results": {"notes": ["A reflectance is a flat surface's at normal incidence, and the colour is that of its mirror reflection in daylight. They and ε are means over polarisations. The film is free-standing, and the sunlight is AM1.5G. The sphere is far smaller than the wavelength, and a value for a range is a mean over photon energy. The dip is the lowest clear local minimum from 390 to 750 nm, and its place is only rough.", "The crystal is so anisotropic that the film is calculated from the whole tensor of ε, and not from its mean. The film's value is the daylight that passes through flat grains which are much wider than the wavelength, averaged over all their orientations, for unpolarised light that falls face on. A single crystal 10 nm thick would pass 32 to 48%, depending on its orientation. A film whose grains are far smaller than its thickness would pass 35%, by Bruggeman's effective medium. We haven't tested either model of the grains against a measured film, and grains of a size between them can give a value outside both.", "The free electrons' plasma energy is 4.31 eV (5.2 across c and 1.3 along c). The plasmon is given for light polarised across c, where the crystal conducts best. That polarisation's ε₁ first rises through zero at 1.74 eV, but with an ε₂ of 4.8 that is too damped to count as a plasmon. With such a loss a zero counts only if its width is under a fifth of its energy, and this one's width is 0.45 eV. The lowest zero that is sharp, or has little loss, is the plasmon at 11.71 eV.", "Up to 8 eV, the mean ε₂ of the transitions between bands has a local peak of 16 at 3.0 eV. For light polarised across c, the ε₂ of the transitions between bands is already over 1 at 0.3 eV, the lowest energy that is looked at, so no onset is given. A clear window, in which it stays under 1 just above the plasmon, is looked for only where the plasmon lies under 5 eV.", "At 633 nm, by axis, ε is 3.5 + 6.3i across c and 28 + 19i along c. Depending on the polarisation, it reflects 28% across c and 52% along c, a contrast of 24 points.", "Between 0.5 and 5 eV, a small sphere of it in water absorbs with its most prominent peak at 1.62 eV, where its cross-section for each volume is 24 μm² per μm³ and ε is −2.8 + 4.9i for the polarisation that absorbs most. By 5 eV that cross-section has risen further, to 86. The sphere's plasmon needs ε₁ near −3.5 and a small ε₂.", "From 0.72 eV to 1.50 eV the crystal is hyperbolic: ε₁ is negative for one polarisation and positive for another, and in both larger in size than ε₂. The loss matters least at 1.00 eV, where ε is −26 + 13i across c and 13 + 5.4i along c. Its lower end is set by the positive ε₁, and just beyond it ε is 9.7 + 10i along c. Its upper end is set by the negative ε₁, and just beyond it ε is −5.5 + 5.6i across c."]}, "run_times": {"this_property": ["r²SCAN+rVV10 single point with independent-particle optics (10 atoms, 256 k-points, 128-point k-mesh for the optics, 163 bands, k·p interpolation between the k-points): 2.5 min on 4 vCPUs (AMD EPYC)."]}}